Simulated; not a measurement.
{"formula": "KLiCuBr4", "space_group": "P-1", "property": "band gap", "method": {"name": "HSE06, without phonons or spin–orbit coupling", "program": "dft", "known_error": "In our tests on 44 magnetic insulators of 3d metals, HSE06 missed the measured gap, mostly an edge of absorption, by 0.7 eV on average, and was usually too wide."}, "notes": ["Whether the gap is direct is judged in the zone of the magnetic cell, which is twice as large as the crystal's primitive cell and folds its bands.", "The remaining notes are on the crystal's structure and ground state.", "r²SCAN+rVV10 can choose the wrong magnetic order, or give one to a crystal that really has none."], "caution": "The crystal's structure or ground state is in some doubt; see the notes after the results.", "structure": {"cell": {"a": 6.734, "b": 8.111, "c": 8.396, "alpha": 112.15, "beta": 106.22, "gamma": 90.32}, "sites": [["K", "2i", 0.2292, 0.2226, 0.353], ["Li", "2i", 0.2341, 0.3453, 0.8636], ["Cu", "2i", 0.3127, 0.7122, 0.251], ["Br", "2i", 0.0469, 0.8082, 0.064], ["Br", "2i", 0.0888, 0.6254, 0.3882], ["Br", "2i", 0.4051, 0.0788, 0.7039], ["Br", "2i", 0.4953, 0.5438, 0.7914]], "relaxed_in": "r²SCAN+rVV10", "starting_structure": "a calculated one from the Alexandria database"}, "values": {"band_gap_eV": 2.06, "gap_type": "indirect", "least_direct_gap_eV": 2.09, "sizes_of_the_largest_moments_within_atomic_spheres_μB": {"Cu": 0.57}}, "ground_state": {"method": "r²SCAN+rVV10", "program": "dft", "energy_above_hull_meV_per_atom": 51, "band_gap_eV": 0.81, "magnetic_order": "antiferromagnetic"}, "notes_on_the_results": {"notes": ["The remaining notes are on the crystal's structure and ground state.", "The crystal's relaxation began in space group P2_1/m with 14 atoms in the primitive cell, and didn't keep that symmetry.", "The pattern of the opposed spins is in doubt, since the order that was lowest in rougher runs seems to lack a change of structure by which the ground state gained."]}, "run_times": {"this_property": ["HSE06 single point with band energies (28 atoms, 12 k-points, bands at 9 k-points, spin-polarised): 86 s on 32 vCPUs (Intel Xeon)."]}}